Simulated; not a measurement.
{"formula": "HfIr3B4", "space_group": "P6_3/m", "property": "Seebeck coefficient against doping and temperature", "of": {"carriers": "holes"}, "method": {"name": "Boltzmann equation at a constant relaxation time, on r²SCAN's bands with spin–orbit coupling", "program": "The DFT code and BoltzTraP2 26.3.1", "known_error": "In our tests on six undoped semimetals at 300 K, it had the wrong sign in four, and missed the measured coefficients by 9 to 177 μV/K. In later tests with the DFT code on ScAs and WSi₂, whose bands overlap by over 1 eV, it had the right signs, and missed their small coefficients by up to 7 μV/K. Our only test on a doped crystal whose bands overlap by over 0.1 eV in r²SCAN was Cu₃SbSe₄, which is really a semiconductor, and there it missed measured coefficients by up to 340 μV/K."}, "notes": ["Each mass is that of one parabolic band with as many holes and the same conductivity or Seebeck coefficient. Those are of the holes alone, and count the undoped crystal's own among them.", "The values without an axis are for grains of all orientations side by side.", "While one sign of carrier conducts, the coefficient depends on how the relaxation time changes with energy, and not on its length. The second set of values has scattering in proportion to the density of states, which in doped crystals missed measurements by more, nearly always falling short, and sometimes had the wrong sign. Among undoped semimetals it had the measured sign in CoSi, NbP, NbAs, TaAs and ScAs, but on r²SCAN's bands not in Fe₂VAl.", "Doping only moves the Fermi level in the static crystal's bands, which is crude at 10²¹ per cm³. Phonon drag and polarons are left out, and whether the crystal can be so doped or so heated isn't calculated."], "caution": "Some of these results are doubtful; see the notes after them.", "values": {"net_doping_per_cm3": [1e+18, 1e+19, 1e+20, 1e+21], "seebeck_coefficient_microvolt_per_K": {"300 K": [0, 0, 0, -7], "600 K": [2, 1, 1, -8], "900 K": [0, 0, -1, -9]}, "seebeck_coefficient_with_scattering_by_density_of_states_microvolt_per_K": {"300 K": [26, 26, 25, 18], "600 K": [32, 32, 31, 24], "900 K": [30, 29, 29, 23]}, "seebeck_coefficient_by_axis_microvolt_per_K": {"a": {"300 K": [-10, -10, -11, -18], "600 K": [-14, -14, -15, -25], "900 K": [-18, -18, -19, -28]}, "c": {"300 K": [8, 8, 7, 0], "600 K": [12, 12, 11, 3], "900 K": [11, 11, 11, 3]}}, "conductivity_over_relaxation_time_1e18_per_ohm_m_s": {"300 K": [160, 160, 160, 160], "600 K": [150, 150, 150, 150], "900 K": [140, 140, 140, 140]}, "conductivity_over_relaxation_time_by_axis_1e18_per_ohm_m_s": {"a": {"300 K": [97, 97, 96, 89], "600 K": [88, 88, 88, 83], "900 K": [81, 81, 80, 77]}, "c": {"300 K": [290, 290, 290, 290], "600 K": [270, 270, 270, 270], "900 K": [250, 250, 250, 260]}}, "undoped_seebeck_coefficient_microvolt_per_K": {"300 K": 0, "600 K": 2, "900 K": 0}, "undoped_seebeck_coefficient_with_scattering_by_density_of_states_microvolt_per_K": {"300 K": 26, "600 K": 32, "900 K": 30}, "undoped_seebeck_coefficient_by_axis_microvolt_per_K": {"a": {"300 K": -10, "600 K": -14, "900 K": -18}, "c": {"300 K": 8, "600 K": 12, "900 K": 11}}, "undoped_conductivity_over_relaxation_time_1e18_per_ohm_m_s": {"300 K": 160, "600 K": 150, "900 K": 140}, "undoped_conductivity_over_relaxation_time_by_axis_1e18_per_ohm_m_s": {"a": {"300 K": 97, "600 K": 88, "900 K": 81}, "c": {"300 K": 290, "600 K": 270, "900 K": 250}}, "undoped_carriers_of_each_sign_per_cm3": {"300 K": 2.3e+21, "600 K": 2.4e+21, "900 K": 2.5e+21}, "fermi_level_below_the_valence_band_top_eV": {"300 K": [0.33, 0.33, 0.33, 0.37], "600 K": [0.34, 0.34, 0.34, 0.38], "900 K": [0.35, 0.35, 0.35, 0.39]}, "conductivity_mass_in_electron_masses": {"300 K": [0.8, 0.8, 0.8, 0.88], "600 K": [0.89, 0.89, 0.89, 0.96], "900 K": [1.0, 1.0, 1.0, 1.1]}, "seebeck_mass_in_electron_masses": {"300 K": [1.6, 1.5, 1.5, 0.86], "600 K": [1.4, 1.4, 1.4, 0.99], "900 K": [1.2, 1.2, 1.2, 0.94]}, "highest_power_factor_over_relaxation_time_1e10_W_per_m_K2_s": {"300 K": 0.0019, "600 K": 0.035, "900 K": 6.3e-06}, "doping_at_that_power_factor_per_cm3": {"300 K": 1e+17, "600 K": 1e+17, "900 K": 1e+17}, "seebeck_coefficient_at_that_power_factor_microvolt_per_K": {"300 K": 0, "600 K": 2, "900 K": 0}, "overlap_of_these_bands_eV": 0.69}, "structure": {"cell": {"a": 7.577, "c": 3.509}, "sites": [["Hf", "2c", "1/3", "2/3", 0.25], ["Ir", "6h", 0.3325, 0.0762, 0.25], ["B", "2b", 0, 0, 0], ["B", "6h", 0.4483, 0.3976, 0.25]], "relaxed_in": "r²SCAN", "starting_structure": "a calculated one from the Materials Project"}, "ground_state": {"method": "r²SCAN", "program": "dft", "energy_above_hull_meV_per_atom": 20, "magnetic_order": "none"}, "notes_on_the_results": {"notes": ["The undoped crystal's own electrons and holes change the coefficient by 10 μV/K or more up to 10²¹ per cm³ at 300 K, up to 10²¹ at 600 K and up to 10²¹ at 900 K, and the second set's often at heavier doping and lower temperature too. Those values, of which some even have their sign reversed, hang on the overlap, and on giving electrons and holes the same relaxation time. r²SCAN can close a real gap. HSE06 gives these bands no gap.", "The bands have an overlap of 0.69 eV, against an overlap of 0.82 eV without spin–orbit coupling. A narrow gap or an overlap can change much with the method, and these results with it.", "Within 0.3 eV of their top, the valence bands have maxima at A (one valley). Valleys with a barrier of under 15 meV between them count as one.", "BoltzTraP2 interpolated the bands from 686 k-points that symmetry leaves distinct, and misses further points in and around the overlap by about 2 meV.", "If the real crystal has a gap, even HSE06 may leave it too narrow or closed, since the structure was relaxed without one, which can move the bonds that set it.", "The undoped values hang on the overlap, and the coefficient above all on the assumption that electrons and holes have the same relaxation time.", "The highest power factor is sought among the dopings of 10¹⁷ to 10²¹ per cm³ that give the coefficient the carriers' own sign, and leave the Fermi level within 0.5 eV of the overlap. At 300, 600 and 900 K it is still rising at one of those limits. At 300, 600 and 900 K its coefficient is under 100 μV/K in size, so the carriers' own conduction of heat would leave a poor thermoelectric."]}, "run_times": {"this_property": ["r²SCAN+SOC single point with band energies, 6 runs (16 atoms, 432 k-points): from 33 s (bands at 30 k-points) to 78 s (bands at 130 k-points) on 16 vCPUs (AMD EPYC), summing to 5.9 min.", "BoltzTraP2, band interpolation and Boltzmann transport (16 atoms, 11 bands, 686 irreducible k-points): 43 s on 4 vCPUs (AMD EPYC).", "BoltzTraP2, band interpolation and search for valleys (16 atoms, 11 bands, 686 irreducible k-points): 32 s on 4 vCPUs (AMD EPYC).", "Together these used 99 vCPU-minutes."]}}